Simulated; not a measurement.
{"fragment": "NH2NH", "formula": "H3N2", "covered_by": "cod*, 2 in the cell, or 1.3 a nm²", "abbreviations": {"cod": "1,5-cyclooctadiene, C8H12"}, "face": "Ru(0001)", "about": "Part of a network of reactions for the thermal atomic layer deposition of Ru on itself. The slab was cut from the crystal at rev-vdW-DF2's lattice (a = 2.711, c = 4.276 Å), and is 6.4 Å thick, with its lowest 50% of atoms held. In rev-vdW-DF2's tests of this slab with Cl, CO and an adatom, a finer k-mesh than the energies' moved an energy of adsorption by up to 0.01 eV (0.5%), a wider cell (where the site was the same) by 0.01 eV (0.6%), and more held layers by 0.07 eV (3.3%), where the percentages are of those energies' mean size.", "method": "Plane-wave PAW DFT in our DFT code. rev-vdW-DF2 made the structures and vibrations, from starts that learned potentials proposed, and r²SCAN+rVV10, optB88-vdW and RPBE are single points on those structures. optB88-vdW is close kin to rev-vdW-DF2, so their agreement shows little. RPBE has no dispersion, so it binds large fragments too weakly, to the slab and to each other. A star marks what is adsorbed. Energies are electronic, with no zero-point energy unless they say so. PET-MAD ran with D3 dispersion. The slab is Ru100, with its lowest 50 atoms held, in a cell of 1.59 nm² by 25 Å, with a dipole correction. Its k-mesh is 2×2 shifted for structures and 3×3 shifted for energies, which are extrapolated from a Gaussian smearing of 0.2 eV. Each energy had a search for lower electronic states. rev-vdW-DF2's also tested for a magnet, and the other methods have spin only where it found one. In a bond or a structure the slab's atoms are marked (s) and the layer's (l), and z is from the slab's highest atom under the layer alone. Atoms count as bonded within 1.22 times the sum of their covalent radii plus 0.1 Å, and hollows of different stacking aren't told apart. Wavenumbers are with the slab held still, so by the reduced mass the stretch of a bond to one of its atoms is too low, by up to about half where that atom is much the lighter. The layer is held still too, so the stretch of a heavy atom's bond to one of its light atoms can be several times too low. The layer's copies are spectators, and whatever the equation names is added to them. Every structure has that same count, which stay whole on the slab but are arranged anew, and its energy is taken against the layer alone, as its own search arranged it, which needn't be the lowest way. What is added can squeeze the spectators into the rest of a small cell, which can cost more than on a wide face at this coverage. Only a metal atom that is added, bare or in a complex, may bond to spectators, and not if one of its ligands is their like. Any other bond to one counts as another species, and so as another step. Whether such a layer would form, or last at a process's temperature, isn't tested here.", "the_layer_alone_in_rev-vdW-DF2": {"copies_by_their_bonds": {"C to 2 Ru (×4); H to 1 Ru (×4)": 1, "C to 1 Ru (×4); H to 1 Ru (×2)": 1}}, "known_errors": ["Against 9 binding energies of H, O and small molecules on Ru, Rh and Ir, derived from measurements, the mean absolute error was 0.33 eV (29% of the mean size) in rev-vdW-DF2, 0.49 (43%) in r²SCAN+rVV10, 0.33 (29%) in optB88-vdW and 0.29 (25%) in RPBE. In rev-vdW-DF2, all of them were too strong. RPBE's error is mostly that of NH₃ and two alkanes, which it binds too weakly or not at all. In rev-vdW-DF2, 7 differences between them of over 0.2 eV (0.61 on average) were 25% off, and 100% had the right sign. So rev-vdW-DF2 missed our pass mark (0.2 eV and 25%, with differences under 50% off and 85% right in sign). Trends between faces are barely tested. No measured case had a halogen, a precursor or a large ligand, or was on Mo or a compound.", "That check is of clean faces. Among spectators only two values were checked, water's binding among O on Ru and CO's barrier to burning among O on Rh (with 0.44 of a layer, against the measured 0.5), and the mean absolute error was 0.18 eV (20% of the mean size) in rev-vdW-DF2, 0.33 (37%) in r²SCAN+rVV10, 0.18 (21%) in optB88-vdW and 0.27 (30%) in RPBE. These are too few for a pass.", "A lower arrangement may exist. A fragment that is no step's reactant has seldom had such a start.", "Of 161 random states and tops on covered faces, a search twice as long from another seed found one lower by over 0.1 eV for 29 (18%), by 1.12 eV at most, and only a higher one for 25. It found one for 1 of the 2 that had none.", "In 14 random cases with no spin in the narrower cells, VASP's r²SCAN+rVV10 gave the saddles' heights over their two ends within 0.008 eV of this program's on average (1.0% of their mean size), and 0.04 eV at worst."], "search": "The learned potential PET-MAD relaxed 73 starts, and then 32 changes to the lowest. Some were set aside, as a spectator broke up (1 start). Another learned potential relaxed the lowest again. DFT relaxed 4 of the proposed structures.", "reaction": "2 NH3(g) → NH2NH* + 1.5 H2(g)", "its_energy_eV": {"covered": {"rev-vdW-DF2": 0.38, "r²SCAN+rVV10": 0.42, "optB88-vdW": 0.39, "RPBE": 1.46, "range": "1.08 eV, 163% of their mean size (0.04 eV without RPBE)", "signs": "agree"}, "clean": {"rev-vdW-DF2": 0.04, "r²SCAN+rVV10": 0.05, "optB88-vdW": 0.08, "RPBE": 1.09}}, "rise_from_the_clean_face_eV": {"rev-vdW-DF2": 0.34, "r²SCAN+rVV10": 0.37, "optB88-vdW": 0.31, "RPBE": 0.37, "range": "0.06 eV, 17% of their mean size (0.06 eV without RPBE)", "signs": "agree"}, "in_rev-vdW-DF2": {"bonded": "N to 2 Ru; N to 1 Ru", "bonded_on_the_clean_face": "N to 2 Ru; N to 1 Ru", "bonds_to_the_slab_Å": {"N1–Ru(s)": [2.12, 2.12], "N3–Ru(s)": [2.17]}, "own_bonds_Å": {"N1–H2": 1.03, "N1–N3": 1.45, "N3–H4": 1.03, "N3–H5": 1.03}, "bader_charge_e": -0.32, "bader_charges_e": {"N1": -0.71, "H2": 0.34, "N3": -0.69, "H4": 0.36, "H5": 0.37}, "work_function_eV": {"the_layer_alone": 3.68, "with_it": 3.31}, "wavenumbers_cm-1": "188 228 334 385 468 595 671 872 1006 1180 1282 1533 3244 3288 3345", "to_the_nearest_spectators_Å": ["H2–H(l) 2.35", "N1–H(l) 3.65"], "structure_Å": "N1 0.00 0.00 1.20; H2 0.52 0.30 2.03; N3 -1.21 -0.71 1.57; H4 -1.86 -0.10 2.09; H5 -1.00 -1.57 2.08; Ru(s) -0.43 1.28 -0.44; Ru(s) 0.88 -1.03 -0.44; Ru(s) -1.85 -1.06 -0.47; H(l) 2.66 0.01 2.95; H(l) -1.72 3.22 1.40"}, "notes": ["Some of the clean face's values are from a cell of another width."], "run_times": ["a search for a fragment's layers with the learned potential PET-MAD (260 atoms): 7,534 s on 16 vCPUs (AMD EPYC).", "anneals by molecular dynamics, and relaxations with a learned potential, and not DFT (140 atoms): 61 s on one shared H100.", "relaxations with a learned potential, and not DFT, 2 runs (140 to 145 atoms): 1 to 3 s each on one shared H100.", "rev-vdW-DF2 relaxation of a slab in our DFT code, 9 runs (140 to 145 atoms): 224 to 748 s each on 16 vCPUs (AMD EPYC, Intel Xeon).", "rev-vdW-DF2 single point on a slab in our DFT code, with a search for lower electronic states, 3 runs (140 to 145 atoms): 154 to 1,228 s each on 16 vCPUs (AMD EPYC, Intel Xeon).", "a search for a fragment's poses with the learned potential PET-MAD (105 atoms): 155 s on 16 vCPUs (AMD EPYC).", "a search for a fragment's poses among spectators with the learned potential PET-MAD (145 atoms): 376 s on 16 vCPUs (AMD EPYC).", "r²SCAN+rVV10 single point on a slab in our DFT code, with a search for lower electronic states, 2 runs (140 to 145 atoms): 619 to 782 s each on 16 vCPUs (AMD EPYC, Intel Xeon).", "optB88-vdW single point on a slab in our DFT code, with a search for lower electronic states, 2 runs (140 to 145 atoms): 111 to 165 s each on 16 vCPUs (AMD EPYC).", "RPBE single point on a slab in our DFT code, with a search for lower electronic states, 2 runs (140 to 145 atoms): 106 to 205 s each on 16 vCPUs (AMD EPYC, Intel Xeon).", "rev-vdW-DF2 force constants of an adsorbate by finite differences in our DFT code (145 atoms): 993 s on 16 vCPUs (AMD EPYC)."]}